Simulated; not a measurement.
{"formula": "Ag4InGa4", "space_group": "P4_2/nmc", "property": "optical response and colour of a metal", "method": {"name": "r²SCAN", "program": "dft", "known_error": "In our tests on 21 metals, its reflectance near 633 nm missed the measured one by 4 percentage points in the median, but by 19 to 28 in copper, TiN and AuAl₂, and in an earlier test by 38 in VN."}, "notes": ["The spectrum is that of independent particles, without local fields or spin–orbit coupling. The free electrons' damping isn't calculated, but taken as 0.1 eV. The transitions between bands are smeared by 0.1 eV, and their lifetimes, which would smooth peaks and dips, are left out.", "A reflectance is a flat surface's at normal incidence, and the colour is that of its mirror reflection in daylight. They and ε are means over polarisations. The film is free-standing and has that mean ε, and the sunlight is AM1.5G. The sphere is far smaller than the wavelength, and a value for a range is a mean over photon energy.", "r²SCAN puts the filled d bands of Ag too high, so any transitions from them begin too low, in a true metal by some tenths of an eV.", "The lowest plasmon is taken as the first energy at which ε₁ rises through zero with an ε₂ under 2, or under 5 if that zero is sharp. The strongest peak of energy loss can lie far higher. Over 8 eV ε₁ often grazes zero, so the plasmon can be many eV wide, and another zero could have counted. Its energy hasn't been tested against measurement."], "structure": {"origin_choice": 2, "cell": {"a": 6.107, "c": 9.047}, "sites": [["Ag", "8g", 0.25, 0.0026, 0.5204], ["In", "2a", 0.75, 0.25, 0.75], ["Ga", "8g", 0.25, 0.0326, 0.8147]], "relaxed_in": "r²SCAN", "starting_structure": "a calculated one from the Alexandria database"}, "values": {"unscreened_plasma_energy_of_free_electrons_eV": 5.79, "least_unscreened_plasma_energy_over_polarisations_eV": 4.81, "polarisation_of_plasmon_and_onset": "across c", "lowest_plasmon_eV": 11.08, "interband_onset_eV": null, "reflectance_percent": {"450 nm": 73, "550 nm": 74, "633 nm": 74, "650 nm": 74}, "permittivity_at_633_nm": {"ε1": -20, "ε2": 26}, "interband_ε2": {"0.5 eV": 108, "0.75 eV": 77, "1 eV": 47, "1.25 eV": 37, "1.5 eV": 35, "2 eV": 24, "3 eV": 11, "5 eV": 3.5}, "plasmonic_quality_−ε1/ε2_at_633_nm": 0.79, "colour_CIELAB": {"L*": 89, "a*": 0, "b*": 0, "C*": 1}, "sunlight_absorbed_by_an_opaque_piece_percent": 24, "daylight_through_a_10_nm_film_percent": 16, "width_of_hyperbolic_range_eV": 0.0, "absorption_of_a_small_sphere_in_water_um2_per_um3": {"400 to 700 nm": 9.9, "700 to 1350 nm": 2.8}, "mean_interband_ε2_from_800_to_2500_nm": 57}, "ground_state": {"method": "r²SCAN", "program": "dft", "energy_above_hull_meV_per_atom": 69, "magnetic_order": "none"}, "notes_on_the_results": {"notes": ["The free electrons' plasma energy is 5.79 eV (6.2 across c and 4.8 along c). The plasmon is given for light polarised across c, where the crystal conducts best. With the transitions between bands, the lowest plasmon lies at 11.08 eV, where that polarisation's ε₁ rises through zero and ε₂, with the free electrons' part, is 1.0.", "For light polarised across c, the ε₂ of the transitions between bands is already over 1 at 0.3 eV, the lowest energy that is looked at, so no onset is given. A clear window, in which it stays under 1 just above the plasmon, is looked for only where the plasmon lies under 5 eV.", "At 633 nm, by axis, ε is −26 + 25i across c and −8.8 + 27i along c. Depending on the polarisation, it reflects 78% across c and 65% along c, a contrast of 13 points.", "The absorption of a small sphere of it in water has no strong, clear peak between 0.5 and 5 eV, but rises to 165 μm² per μm³ by 5 eV. The sphere's plasmon needs ε₁ near −3.5 and a small ε₂."]}, "run_times": {"this_property": ["r²SCAN single point with independent-particle optics (18 atoms, 245 k-points, 242 bands, k·p interpolation between the k-points): 4.5 min on 4 vCPUs (Intel Xeon)."]}}